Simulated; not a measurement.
{"material": "amorphous Hf₀.₇Lu₀.₃O₁.₈₅ on Si", "family": "amorphous insulators on silicon, germanium and other cubic channels", "design": {"channel": "Si", "host": "Hf", "guest": "Lu", "share": 0.3, "nitrogen": 0}, "what": "one cell of amorphous Hf₀.₇Lu₀.₃O₁.₈₅", "formula": "Hf24Lu10O63", "method": "Quenched from the melt with the learned potential PET-MAD, which also gave the vibrations, and relaxed with its cell in r²SCAN (our DFT code). The gap with vibrations is from one snapshot, so its difference from the gap at rest is noisy. A gap is at Γ. It passes over one filled level for every 20 anions, and up to as many empty ones that are spread over fewer than ten atoms. The optical permittivity is from r²SCAN in VASP.", "check_against_measurements": {"summary": "This method failed its check, against internal photoemission from one group on 12 channels and photoemission from seven groups on silicon. Between channels, a change in the insulator's conduction edge over the channel's valence edge was 0.68 eV off (root mean square), where 0.5 was allowed and predicting no change gives 0.70. A change of insulator was 0.69 eV off for electrons, against 0.64, and 0.87 for holes, against 0.92. Without silica, both were about twice as far off as predicting no change. Against internal photoemission, the conduction edges of insulators other than silica lay 0.5 eV too low on silicon, on average, and 0.5 eV too high on germanium. Barriers for holes were 0.7 eV too high on average, and Al₂O₃'s and HfO₂'s on silicon 0.9 to 2.3 eV too high. Nine of the alloy channels weren't compared, SiGe among them. The channel's gap, which the barrier for electrons subtracts, is unchecked, as are the density, the permittivity and the bonds.", "properties": {}}, "caveats": ["By our own rule, a cell is partly crystallised if its cations' strongest Bragg peak is over half a perfect crystal's. Glassy ones have 0.15 to 0.4 of it, and some lie between.", "The hybrid's gaps of these glasses can miss those of real films by about 2 eV either way. Silica's is 9.9 eV against a measured 8.9 (Afanas'ev and Stesmans, 2000)."], "quench_ps": 13.8, "partly_crystallised": false, "density_g_cm3": 8.965, "optical_permittivity_zz": 3.947, "gap_ev": {"r2scan": 4.524, "hse06": 5.656, "dielectric_dependent_pbe0": 6.436, "dielectric_dependent_pbe0_with_vibrations": 6.145}, "cations": {"Hf": {"anions_around": 6.25, "median_bond_angstrom": 2.093}, "Lu": {"anions_around": 6.3, "median_bond_angstrom": 2.248}}, "largest_force_left_ev_angstrom": 0.046, "structure_from_learned_potential": {"lattice_angstrom": [[10.94, 0.0, 0.0], [0.0, 10.94, 0.0], [0.0, 0.0, 10.94]], "sites_fractional": [["O", 0.4126, 0.3313, 0.2224], ["Lu", 0.4419, 0.7044, 0.4939], ["O", 0.8202, 0.0303, 0.0961], ["O", 0.6862, 0.6058, 0.0331], ["Hf", 0.7844, 0.4455, 0.3735], ["Lu", 0.533, 0.5686, 0.9068], ["O", 0.5731, 0.7731, 0.3562], ["Hf", 0.9197, 0.1669, 0.448], ["O", 0.5803, 0.7641, 0.6162], ["O", 0.4807, 0.2814, 0.4628], ["Hf", 0.9423, 0.2645, 0.8129], ["O", 0.6995, 0.8937, 0.9334], ["O", 0.5484, 0.1642, 0.913], ["O", 0.3662, 0.5752, 0.0156], ["O", 0.694, 0.2318, 0.0834], ["Hf", 0.158, 0.5773, 0.0203], ["Hf", 0.7397, 0.1054, 0.6741], ["Hf", 0.5881, 0.862, 0.7745], ["O", 0.8934, 0.7509, 0.1272], ["Hf", 0.0734, 0.4047, 0.2748], ["O", 0.5481, 0.9933, 0.4407], ["O", 0.7905, 0.1571, 0.8495], ["O", 0.7814, 0.2484, 0.3294], ["Hf", 0.1759, 0.8841, 0.5188], ["O", 0.9655, 0.3556, 0.446], ["O", 0.0925, 0.7756, 0.3806], ["O", 0.2682, 0.7319, 0.5913], ["O", 0.0527, 0.8928, 0.6448], ["O", 0.3214, 0.8222, 0.3673], ["Lu", 0.5729, 0.6315, 0.2132], ["O", 0.0477, 0.5887, 0.2073], ["O", 0.4222, 0.4539, 0.7637], ["Hf", 0.6636, 0.3125, 0.8894], ["O", 0.9198, 0.5815, 0.4432], ["O", 0.2976, 0.9974, 0.5854], ["O", 0.619, 0.4416, 0.2886], ["O", 0.7765, 0.6064, 0.2651], ["O", 0.074, 0.0471, 0.4315], ["O", 0.5287, 0.021, 0.6917], ["Lu", 0.3478, 0.8102, 0.9801], ["Hf", 0.1836, 0.1194, 0.3002], ["Hf", 0.2537, 0.3244, 0.7631], ["Hf", 0.8722, 0.2134, 0.1326], ["O", 0.4712, 0.8029, 0.1397], ["O", 0.7009, 0.4593, 0.5298], ["O", 0.9471, 0.4128, 0.7007], ["Lu", 0.6971, 0.88, 0.4941], ["O", 0.9887, 0.214, 0.9949], ["Hf", 0.4653, 0.9175, 0.2852], ["Lu", 0.8568, 0.5556, 0.7978], ["O", 0.0193, 0.9314, 0.9209], ["O", 0.1822, 0.4183, 0.1273], ["O", 0.4906, 0.9481, 0.9253], ["O", 0.6614, 0.4844, 0.778], ["O", 0.4535, 0.7292, 0.8244], ["O", 0.3754, 0.21, 0.6823], ["O", 0.1957, 0.0509, 0.1389], ["Hf", 0.4293, 0.1028, 0.5282], ["Hf", 0.221, 0.6796, 0.2882], ["O", 0.8959, 0.4041, 0.186], ["O", 0.6315, 0.257, 0.6988], ["O", 0.1766, 0.5168, 0.3934], ["Hf", 0.8535, 0.5627, 0.0921], ["O", 0.1126, 0.2103, 0.7836], ["O", 0.2027, 0.4445, 0.6313], ["O", 0.0194, 0.6344, 0.6868], ["O", 0.548, 0.0547, 0.1836], ["Hf", 0.0393, 0.4971, 0.5636], ["Lu", 0.1409, 0.0872, 0.9604], ["O", 0.983, 0.5709, 0.9607], ["O", 0.842, 0.8575, 0.3802], ["O", 0.4353, 0.5133, 0.5263], ["O", 0.0101, 0.2056, 0.2623], ["O", 0.2133, 0.7325, 0.1164], ["Lu", 0.585, 0.2486, 0.2645], ["O", 0.3514, 0.0705, 0.3552], ["Hf", 0.402, 0.0833, 0.8271], ["O", 0.5428, 0.3961, 0.9917], ["Lu", 0.2876, 0.6026, 0.7378], ["O", 0.7451, 0.9242, 0.6899], ["O", 0.8743, 0.7514, 0.8498], ["O", 0.3075, 0.2187, 0.9228], ["O", 0.3886, 0.5884, 0.3036], ["Hf", 0.5567, 0.4102, 0.6255], ["Hf", 0.0431, 0.7928, 0.7885], ["Lu", 0.3579, 0.3723, 0.0421], ["Hf", 0.8673, 0.8738, 0.9991], ["O", 0.8317, 0.3919, 0.9212], ["Hf", 0.9247, 0.7211, 0.3185], ["O", 0.9065, 0.1827, 0.6391], ["O", 0.2677, 0.9685, 0.8732], ["O", 0.2123, 0.2949, 0.3553], ["O", 0.2072, 0.4571, 0.8821], ["Hf", 0.634, 0.0479, 0.0256], ["O", 0.1899, 0.7108, 0.8729], ["Hf", 0.3601, 0.4137, 0.3789], ["O", 0.7682, 0.0749, 0.4941]]}, "structure_after_r2scan": {"lattice_angstrom": [[11.076, -0.099, 0.047], [-0.099, 10.9, -0.177], [0.047, -0.177, 10.808]], "sites_fractional": [["O", 0.4122, 0.332, 0.2259], ["Lu", 0.4403, 0.7065, 0.4906], ["O", 0.8115, 0.0281, 0.0982], ["O", 0.6892, 0.6107, 0.035], ["Hf", 0.7885, 0.4438, 0.3744], ["Lu", 0.5322, 0.5741, 0.9108], ["O", 0.5755, 0.7752, 0.3516], ["Hf", 0.9225, 0.1631, 0.45], ["O", 0.5801, 0.7652, 0.6106], ["O", 0.48, 0.2854, 0.4661], ["Hf", 0.9411, 0.2661, 0.8155], ["O", 0.6945, 0.8919, 0.9312], ["O", 0.5425, 0.1697, 0.9162], ["O", 0.3611, 0.5732, 0.0115], ["O", 0.6934, 0.2345, 0.084], ["Hf", 0.1562, 0.5771, 0.0177], ["Hf", 0.7345, 0.1086, 0.6725], ["Hf", 0.5863, 0.865, 0.771], ["O", 0.8953, 0.7489, 0.1271], ["Hf", 0.0738, 0.404, 0.2713], ["O", 0.5509, 0.9972, 0.4358], ["O", 0.7834, 0.1641, 0.8505], ["O", 0.78, 0.2479, 0.3291], ["Hf", 0.1781, 0.8834, 0.5242], ["O", 0.9682, 0.3501, 0.4497], ["O", 0.0973, 0.7762, 0.38], ["O", 0.2665, 0.7285, 0.5883], ["O", 0.0623, 0.8955, 0.6571], ["O", 0.3253, 0.8228, 0.3664], ["Lu", 0.5807, 0.6254, 0.2147], ["O", 0.0523, 0.5872, 0.2027], ["O", 0.4231, 0.4497, 0.7677], ["Hf", 0.6601, 0.3172, 0.8942], ["O", 0.9306, 0.5729, 0.4343], ["O", 0.308, 0.9893, 0.5912], ["O", 0.6232, 0.4422, 0.2917], ["O", 0.7812, 0.6031, 0.2651], ["O", 0.0778, 0.0479, 0.4383], ["O", 0.5319, 0.025, 0.6905], ["Lu", 0.3456, 0.8126, 0.9779], ["Hf", 0.1831, 0.1186, 0.3018], ["Hf", 0.249, 0.3215, 0.7591], ["Hf", 0.8672, 0.2082, 0.1386], ["O", 0.4737, 0.7993, 0.1342], ["O", 0.7069, 0.461, 0.5351], ["O", 0.9533, 0.4125, 0.7053], ["Lu", 0.6973, 0.8811, 0.4886], ["O", 0.9824, 0.2135, 0.9968], ["Hf", 0.4669, 0.916, 0.2815], ["Lu", 0.854, 0.5568, 0.7924], ["O", 0.0145, 0.9285, 0.9304], ["O", 0.1815, 0.4156, 0.123], ["O", 0.4876, 0.9512, 0.9223], ["O", 0.6599, 0.4878, 0.7817], ["O", 0.4518, 0.7273, 0.8207], ["O", 0.3715, 0.2072, 0.6808], ["O", 0.1978, 0.0545, 0.1355], ["Hf", 0.431, 0.1022, 0.5272], ["Hf", 0.2246, 0.679, 0.2878], ["O", 0.8986, 0.4017, 0.1878], ["O", 0.6273, 0.2599, 0.6993], ["O", 0.1776, 0.5181, 0.3917], ["Hf", 0.8534, 0.5545, 0.0863], ["O", 0.1077, 0.2078, 0.7831], ["O", 0.2068, 0.4375, 0.6218], ["O", 0.0165, 0.6361, 0.6806], ["O", 0.5446, 0.0563, 0.1816], ["Hf", 0.044, 0.4938, 0.5622], ["Lu", 0.1365, 0.0885, 0.9585], ["O", 0.9838, 0.5771, 0.9558], ["O", 0.8508, 0.8523, 0.3882], ["O", 0.4365, 0.5188, 0.5339], ["O", 0.0083, 0.1974, 0.2633], ["O", 0.2159, 0.7342, 0.1174], ["Lu", 0.5819, 0.2498, 0.2681], ["O", 0.3486, 0.0698, 0.3573], ["Hf", 0.3993, 0.0849, 0.8257], ["O", 0.544, 0.405, 0.0012], ["Lu", 0.2949, 0.6, 0.735], ["O", 0.742, 0.9281, 0.6882], ["O", 0.8712, 0.7512, 0.8456], ["O", 0.3029, 0.2213, 0.9205], ["O", 0.3909, 0.5861, 0.3062], ["Hf", 0.5578, 0.4121, 0.6261], ["Hf", 0.0449, 0.7894, 0.794], ["Lu", 0.3584, 0.3737, 0.0439], ["Hf", 0.8598, 0.8682, 0.0004], ["O", 0.8278, 0.4027, 0.9283], ["Hf", 0.931, 0.7179, 0.3157], ["O", 0.904, 0.1823, 0.6417], ["O", 0.2658, 0.9688, 0.8733], ["O", 0.2099, 0.2956, 0.3527], ["O", 0.2011, 0.4582, 0.8742], ["Hf", 0.6307, 0.0505, 0.0221], ["O", 0.1917, 0.7096, 0.8713], ["Hf", 0.3562, 0.4158, 0.3844], ["O", 0.7683, 0.075, 0.4909]]}, "run_times": ["r²SCAN and HSE06 on the channel's crystal in our DFT code (8 atoms): 26 s on 16 vCPUs (Intel Xeon).", "melt, quench and vibrations of the glass with PET-MAD, 6 runs (97 atoms): 1,562 to 2,015 s each on 4 vCPUs (AMD EPYC).", "r²SCAN relaxation of the glass in our DFT code, 6 runs (97 atoms): 125 to 621 s each on 16 vCPUs (AMD EPYC, Intel Xeon).", "levels of the glass in our DFT code, once with HSE06 and twice with dielectric-dependent PBE0, 6 runs (97 atoms): 399 to 731 s each on 16 vCPUs (AMD EPYC, Intel Xeon).", "melt and quench of the insulator on the channel with PET-MAD, 10 runs (218 atoms): 558 to 1,897 s each on 16 vCPUs (AMD EPYC, Intel Xeon).", "r²SCAN relaxation of the stack in our DFT code, 10 runs (218 atoms): 153 to 348 s each on 16 vCPUs (AMD EPYC, Intel Xeon)."]}